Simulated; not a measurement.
{"formula": "Nd2Ni2Al", "space_group": "Immm", "property": "relaxed structure and formation energy", "method": {"name": "r²SCAN", "program": "our DFT code", "known_error": "On compounds of trivalent lanthanides with 4f in the core in our tests, it missed measured volumes by 1.5% and five formation enthalpies by 0.1 eV per atom on average. Its competing phases and elements may have used one too. Put on one zero, their energies agreed within 0.13 meV per atom in nine of ten, but about one magnetic run in fifty ended in another state."}, "notes": ["A learned potential took the relaxation's first steps, and DFT finished it. No distortion of lower symmetry was looked for, except any that an order of spins or orbitals brings, so the crystal may be unstable against one.", "The hull is built from a list of measured and predicted phases of these elements, in the same method. Most of those were relaxed by a learned potential and then loosely by DFT, which in a few left the potential's cell as it was.", "The states at the Fermi level are averaged over about 0.1 eV.", "The formation energy is relative to double hcp Nd, ferromagnetic fcc Ni and fcc Al.", "Nd is calculated as trivalent, with its 4f electrons held in the core, so their moment and levels are left out. Its PAW file is pslibrary's, regenerated with an added f projector that was set by agreement with VASP.", "Holding 4f in the core leaves false steps in formation energy from one lanthanide to the next. The energy above the hull mostly cancels these steps. A frozen 4f shell overstates the lanthanides' contraction. In our r²SCAN tests against measured cells, insulators' volumes were typically 2% too large with Pr or Nd and 1 to 2% too small with Dy to Tm, against 0.5% too large with Y, La or Lu."], "values": {"formation_energy_eV_per_atom": -0.42, "energy_above_hull_meV_per_atom": 3, "band_gap_eV": 0.0, "states_at_fermi_level_per_eV_per_atom": 0.68, "unenhanced_sommerfeld_coefficient_mJ_per_K2_per_mol_of_atoms": 1.61, "density_g_per_cm3": 7.18, "volume_Å3_per_atom": 20.01, "magnetic_order_without_4f_moments": "none", "dimensions_of_bonding": 3, "is_polar": false, "nearest_neighbours_Å": {"Ni–Al": 2.55, "Nd–Ni": 2.94}, "neighbours": {"Nd": "6 Ni (2 at 2.94 and 4 at 3.04 Å), 4 Al (2 at 3.23 and 2 at 3.35 Å) and 5 Nd (1 at 3.45 and 4 at 3.56 Å)", "Ni": "2 Al at 2.55 Å, 2 Ni at 2.64 and 2.81 Å and 6 Nd (2 at 2.94 and 4 at 3.04 Å)", "Al": "4 Ni at 2.55 Å and 8 Nd (4 at 3.23 and 4 at 3.35 Å) [icosahedron]"}, "lowest_mixture_of_other_formulas": [{"formula": "Nd3Ni3Al", "space_group": "Cmcm", "share_of_atoms": 0.7, "formation_energy_eV_per_atom": -0.383, "structure_is_from": "Alexandria"}, {"formula": "NdNiAl", "space_group": "Pnma", "share_of_atoms": 0.3, "formation_energy_eV_per_atom": -0.514, "structure_is_by_analogy": true}], "energy_above_that_mixture_meV_per_atom": 3}, "structure": {"cell": {"a": 4.252, "b": 5.459, "c": 8.619}, "sites": [["Nd", "4i", 0, 0, 0.2997], ["Ni", "4g", 0, 0.2578, 0], ["Al", "2b", 0, 0.5, 0.5]], "relaxed_in": "r²SCAN", "before_relaxation": {"source": "a calculated one from the Materials Project", "space_group": "Immm", "cell": {"a": 4.252, "b": 5.459, "c": 8.596}, "sites": [["Nd", "4i", 0, 0, 0.2989], ["Ni", "4g", 0, 0.2588, 0], ["Al", "2b", 0, 0.5, 0.5]]}}, "notes_on_the_results": {"notes": ["Learned potentials relaxed some other structures of this formula and put them higher, and DFT didn't calculate them. The nearest is in space group P4/mbm, and is estimated to lie about 65 meV per atom higher.", "The relaxed crystal is itself among the listed phases, one from the Materials Project, and the Materials Project or the COD lists a sample in its space group.", "No lower state came from starting with parallel or opposed spins."]}, "run_times": {"relaxation_and_ground_state": ["The learned potential PET-OMat, first guess at the structure, which DFT may not use (5 atoms): 10 s on 4 vCPUs (AMD EPYC).", "Our DFT code, r²SCAN single point, 12 runs: from 5 s (5 atoms, 384 k-points, light settings) to 42 s (10 atoms, 192 k-points, spin-polarised, light settings) on 4 vCPUs, summing to 4.2 min.", "Our DFT code, r²SCAN relaxation (5 atoms, 432 k-points, 6 steps): 20 s on 4 vCPUs (Intel Xeon Platinum 8259CL).", "Our DFT code, r²SCAN single point with band energies (5 atoms, 480 k-points, bands at 331 k-points): 16 s on 4 vCPUs (Intel Xeon 6975P-C).", "Together these used 20 vCPU-minutes."]}}